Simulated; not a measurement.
{"formula": "Ca4P6O19", "space_group": "P-1", "property": "point defect", "of": {"defect": "O vacancy", "site": ["O", "2i", 0.1792, 0.9681, 0.4417]}, "method": {"name": "r²SCAN supercell at one k-point, searched from several starting structures in PBEsol, corrected for its size, and set against HSE06's band edges", "program": "VASP 6.6.1, with our DFT code for the band edges and the permittivity, and pydefect 0.10.1 for the correction", "known_error": "Seven anion vacancies' levels were 0.6 eV from measured ones on average; formation energies were 0.5 eV off for Schottky and Frenkel pairs, nearly all in halides, and a like calculation of neutral oxygen vacancies was 0.8 eV off."}, "notes": ["The remaining notes are on the crystal's structure and ground state.", "The gap in r²SCAN is typically 20 to 30% too narrow, by our tests."], "caution": "Some of these results are doubtful; see the notes after them.", "values": {"host_band_gap_eV": 7.43, "stable_charges": [2, 1, 0], "further_charges_may_be_stable": true, "transition_levels": [{"charges": "+2/+1", "above_valence_band_eV": 2.11, "below_conduction_band_eV": 5.33}, {"charges": "+1/0", "above_valence_band_eV": 2.67, "below_conduction_band_eV": 4.77}], "formation_energy_with_fermi_level_at_valence_band_top_eV": {"+2": -2.93, "+1": -0.82, "0": 1.84}, "formation_energy_with_fermi_level_in_mid_gap_eV": 1.84, "growth_for_these_energies": {"favours_the_defect": "most", "chemical_potentials_from_elements_at_0_K_eV": {"O": -3.19}, "in_equilibrium_with": ["elemental P", "solid Ca₂P₂O₇", "solid CaP₂O₆"]}, "opposite_growth": {"chemical_potentials_from_elements_at_0_K_eV": {"O": -1.1}, "in_equilibrium_with": ["O₂ gas at 1000 K and 1 bar"], "adds_to_formation_energy_eV": 2.09}, "unpaired_electrons": {"+2": 0, "+1": 1, "0": 0}, "capture_of_a_carrier": {"charge_before": 1, "captures": "electron", "zero_phonon_line_eV": 4.77, "relaxation_energy_eV": 1.94, "mean_phonon_energy_meV": 78, "huang_rhys_factor": 24.9, "classical_barrier_to_nonradiative_capture_eV": 1.03, "emission_peak_if_radiative_eV": 2.83, "emission_width_at_300_K_eV": 0.96}}, "structure": {"cell": {"a": 6.872, "b": 9.173, "c": 12.82, "alpha": 109.59, "beta": 99.91, "gamma": 91.63}, "sites": [["Ca", "2i", 0.0264, 0.1837, 0.1478], ["Ca", "2i", 0.0986, 0.6484, 0.3338], ["Ca", "2i", 0.1878, 0.0094, 0.6348], ["Ca", "2i", 0.3537, 0.8716, 0.1223], ["P", "2i", 0.125, 0.1875, 0.88], ["P", "2i", 0.2049, 0.6307, 0.6212], ["P", "2i", 0.2728, 0.0526, 0.3754], ["P", "2i", 0.2857, 0.4621, 0.0923], ["P", "2i", 0.3733, 0.3314, 0.5833], ["P", "2i", 0.465, 0.759, 0.8496], ["O", "2i", 0.0023, 0.1172, 0.9436], ["O", "2i", 0.0061, 0.7753, 0.2126], ["O", "2i", 0.0496, 0.5941, 0.6795], ["O", "2i", 0.1113, 0.0958, 0.2973], ["O", "2i", 0.1286, 0.4324, 0.1523], ["O", "2i", 0.1601, 0.7245, 0.5462], ["O", "2i", 0.1792, 0.9681, 0.4417], ["O", "2i", 0.2197, 0.2677, 0.6307], ["O", "2i", 0.2404, 0.35, 0.9652], ["O", "2i", 0.2891, 0.0892, 0.8369], ["O", "2i", 0.2887, 0.477, 0.5504], ["O", "2i", 0.3066, 0.8138, 0.9163], ["O", "2i", 0.3355, 0.6204, 0.0943], ["O", "2i", 0.3502, 0.1336, 0.1202], ["O", "2i", 0.3892, 0.2156, 0.4635], ["O", "2i", 0.3902, 0.7255, 0.7181], ["O", "2i", 0.4241, 0.6185, 0.3492], ["O", "2i", 0.4378, 0.9725, 0.3201], ["O", "2i", 0.4901, 0.4047, 0.1422]], "relaxed_in": "r²SCAN", "starting_structure": "a calculated one from the Materials Project"}, "ground_state": {"method": "r²SCAN", "program": "our DFT code", "energy_above_hull_meV_per_atom": 1, "magnetic_order": "none"}, "notes_on_the_results": {"notes": ["Charges from +2 to 0 were calculated, in a supercell of 116 atoms whose images lie 11.3 Å apart. There, at one mean-value k-point, away from Γ, VASP relaxed eight defect structures with PBEsol, and then, with r²SCAN, the best at each charge that the defect held. A relaxation stops, often at its first step in the second functional, once it is predicted to gain under 4 meV more in the first or 8 meV in the second, and that gain is counted. One that runs out of steps may have up to 50 meV left. The size correction (after Kumagai and Oba) uses a static permittivity of 6.1 to 10.7 by axis. Of three sites it is on the one that is lowest at a charge of +2, by 0.67 and 2.67 eV in PBEsol. Its other charges were started only there, and on another site its levels may differ. Of the 19 sites that O has, only three were calculated.", "Aligned by the mean electrostatic potential, HSE06's valence-band top lies 0.83 eV below r²SCAN's, and its conduction-band bottom 0.35 eV above r²SCAN's, whose gap is 6.26 eV with the supercell's settings. Unless it is said below, a deep level stays put while those edges move, so its depth changes by that edge's shift.", "At a charge of +2, one P atom nearby moves 1.4 Å away from the site, and then has 3 O at 1.46 to 1.54 Å. At a charge of +1, with one unpaired electron and 83% of the atoms' spin on one P and two O, its nearest P (at first 1.53 Å away) moves about 0.2 Å outwards. At a charge of 0, its nearest P (at first 1.53 Å away) moves about 0.15 Å inwards.", "At a charge of +1 the defect can capture an electron from the conduction-band bottom, which frees 4.77 eV. The atoms then move, by 3.8 amu^½ Å in mass-weighted distance, and give 1.94 eV to phonons, so the emission peaks at 2.83 eV. Of that relaxation, 0.44 eV is the correction for the cell's size, mostly for the ions' polarisation beyond it. The motion and its forces are only those within the cell. By the forces that set off that motion, the phonons' mean energy is 78 meV, and so the Huang–Rhys factor is 25. That makes the band 0.92 eV wide at half its height in the cold, and 0.96 eV at 300 K. The two states' parabolas cross 1.0 eV up, which is the classical barrier to capture without light. Any error in HSE06's gap passes into these energies. Stiff modes rule the phonons' mean energy, so the Huang–Rhys factor is a lower bound. The electron is taken from its band's edge, though by this method it first traps itself in this crystal, by 2.26 eV, which would lower the zero-phonon line by as much. In our tests in GaN, this method's emission peaks were 0.15 to 0.9 eV too low.", "No run was made at a negative charge, since the search stops where PBEsol shows no level of the defect's own for more electrons, so such a state isn't ruled out.", "O₂ is taken as no richer than at 1000 K and 1 bar, and all else is at 0 K. With the Fermi level less than 1.46 eV above the valence-band top its energy is below zero, so it would form until it had pushed the Fermi level back.", "Only the nearest neighbours are listed, so longer bonds may be left out. HSE06 often makes so wide a gap too narrow, by a few tenths of an eV or, in the widest, by over 2 eV, so levels may lie further from one edge or both than is given, and one just inside the true gap may be missed. The edges' error also passes into the formation energies of charged states, and of those with a shallow or localised carrier."]}, "run_times": {"this_property": ["Our DFT code, r²SCAN single point (58 atoms, 18 k-points): 13 s on 16 vCPUs (AMD EPYC).", "Our DFT code, HSE06 single point with band energies (58 atoms, 12 k-points, bands at 1 k-point): 4.4 min on 32 vCPUs (AMD EPYC).", "Our DFT code, r²SCAN single point with band energies (58 atoms, 36 k-points, bands at 4 k-points): 26 s on 16 vCPUs (AMD EPYC).", "Our DFT code, r²SCAN DFPT Γ-point phonons, permittivity and Born charges with their ground state (58 atoms, 18 k-points, further k-points of its own for the field's response): 5.6 min on 16 vCPUs (AMD EPYC).", "pydefect, finite-size charge corrections, 9 runs: 2 to 3 s each on 4 vCPUs (AMD EPYC), summing to 21 s.", "Its runs, timed or not, include those on the perfect crystal, and any on an element, but not those behind its hull of competing phases."]}}